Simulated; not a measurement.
{"formula": "Sr2Pd3AsP2", "space_group": "Immm", "property": "optical response and colour of a metal", "method": {"name": "r²SCAN", "program": "dft", "known_error": "In our tests on 21 metals, its reflectance near 633 nm missed the measured one by 4 percentage points in the median, but by 19 to 28 in copper, TiN and AuAl₂, and in an earlier test by 38 in VN."}, "notes": ["The spectrum is that of independent particles, without local fields or spin–orbit coupling. The free electrons' damping isn't calculated, but taken as 0.1 eV. The transitions between bands are smeared by 0.1 eV, and their lifetimes, which would smooth peaks and dips, are left out.", "A reflectance is a flat surface's at normal incidence, and the colour is that of its mirror reflection in daylight. They and ε are means over polarisations. The film is free-standing and has that mean ε, and the sunlight is AM1.5G. The sphere is far smaller than the wavelength, and a value for a range is a mean over photon energy.", "The lowest plasmon is taken as the first energy at which ε₁ rises through zero with an ε₂ under 2, or under 5 if that zero is sharp. The strongest peak of energy loss can lie far higher. Over 8 eV ε₁ often grazes zero, so the plasmon can be many eV wide, and another zero could have counted. Its energy hasn't been tested against measurement."], "values": {"unscreened_plasma_energy_of_free_electrons_eV": 3.07, "least_unscreened_plasma_energy_over_polarisations_eV": 2.05, "polarisation_of_plasmon_and_onset": "along a", "lowest_plasmon_eV": 14.33, "interband_onset_eV": null, "reflectance_percent": {"450 nm": 37, "550 nm": 35, "633 nm": 41, "650 nm": 41}, "permittivity_at_633_nm": {"ε1": 0.68, "ε2": 10}, "interband_ε2": {"0.5 eV": 31, "0.75 eV": 29, "1 eV": 19, "1.25 eV": 14, "1.5 eV": 14, "2 eV": 9.6, "3 eV": 8.0, "5 eV": 6.3}, "colour_CIELAB": {"L*": 67, "a*": 4, "b*": -1, "C*": 4}, "sunlight_absorbed_by_an_opaque_piece_percent": 54, "daylight_through_a_10_nm_film_percent": 44, "width_of_hyperbolic_range_eV": 0.0, "absorption_of_a_small_sphere_in_water_um2_per_um3": {"400 to 700 nm": 18, "700 to 1350 nm": 9.7}, "mean_interband_ε2_from_800_to_2500_nm": 21}, "structure": {"cell": {"a": 4.238, "b": 4.283, "c": 34.831}, "sites": [["Sr", "4i", 0, 0, 0.1792], ["Sr", "4j", 0.5, 0, 0.0746], ["Pd", "2a", 0, 0, 0], ["Pd", "2c", 0.5, 0.5, 0], ["Pd", "4j", 0.5, 0, 0.251], ["Pd", "4j", 0.5, 0, 0.3856], ["As", "4j", 0.5, 0, 0.4577], ["P", "4i", 0, 0, 0.2877], ["P", "4i", 0, 0, 0.3525]], "relaxed_in": "r²SCAN", "starting_structure": "a calculated one, made by putting other elements into a structure from the Materials Project or the Crystallography Open Database and relaxing it with the learned potential PET-OMat"}, "ground_state": {"method": "r²SCAN", "program": "dft", "energy_above_hull_meV_per_atom": 2, "magnetic_order": "none"}, "notes_on_the_results": {"notes": ["The free electrons' plasma energy is 3.07 eV (3.6 along a, 3.3 along b and 2.1 along c). The plasmon is given for light polarised along a, where the crystal conducts best. That polarisation's ε₁ first rises through zero at 1.16 eV, but with an ε₂ of 14 that is too damped to count as a plasmon. The lowest zero that is sharp, or has little loss, is the plasmon at 14.33 eV.", "For light polarised along a, the ε₂ of the transitions between bands is already over 1 at 0.3 eV, the lowest energy that is looked at, so no onset is given. A clear window, in which it stays under 1 just above the plasmon, is looked for only where the plasmon lies under 5 eV.", "At 633 nm, by axis, ε is 0.43 + 11i along a, 4.3 + 6.3i along b and −2.7 + 13i along c. Depending on the polarisation, it reflects 43% along a, 28% along b and 51% along c, a contrast of 24 points by the unrounded values.", "The absorption of a small sphere of it in water has no strong, clear peak between 0.5 and 5 eV, but rises to 46 μm² per μm³ by 5 eV. The sphere's plasmon needs ε₁ near −3.5 and a small ε₂.", "From 2.28 eV to 3.32 eV, ε₁ is negative for one polarisation and positive for another, and that is the widest of several such stretches. But to count as hyperbolic it has to be larger in size than ε₂ in both, and no such range is 0.05 eV wide. Within that stretch it comes nearest at 3.16 eV, where ε is 3.2 + 7.1i along a, 6.8 + 12i along b and −2.5 + 7.1i along c."]}, "run_times": {"this_property": ["r²SCAN single point with independent-particle optics (16 atoms, 192 k-points, 96-point k-mesh for the optics, 242 bands, k·p interpolation between the k-points): 6.2 min on 4 vCPUs (AMD EPYC)."]}}